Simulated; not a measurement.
{"formula": "KFeSiO4", "space_group": "P6_3", "property": "magnetic ground state among collinear orders", "method": {"name": "r²SCAN+U (U = 2.5 eV on Fe)", "program": "dft", "known_error": "On oxides and halides with a U in our tests, it told rightly whether a magnet has a net moment or is an antiferromagnet in 158 of 184, missed measured ordered moments by 0.3 μB on average, and gave an order to 10 of 11 that really have none. Its competing phases and elements may have used any of our builds. Put on one zero, their energies agreed within 0.13 meV per atom in nine of ten, but about one magnetic run in fifty ended in another state."}, "notes": ["The moments are spins alone, and a site's is that within a sphere whose radius is about 0.4 of its atom's shortest bond.", "A label such as O1 counts that element's sites, in the structure's order.", "In our tests on oxides, the gap in r²SCAN with a U missed measured ones by 0.5 eV on average, and was about as often too wide as too narrow."], "caution": "Some of these results are doubtful; see the notes after them.", "structure": {"cell": {"a": 5.246, "c": 9.024}, "sites": [["K", "2a", 0, 0, 0], ["Fe", "2b", "1/3", "2/3", 0.1952], ["Si", "2b", "1/3", "2/3", 0.81], ["O", "2b", "1/3", "2/3", 0.9897], ["O", "6c", 0.0302, 0.6488, 0.7532]], "relaxed_in": "r²SCAN+U (U = 2.5 eV on Fe)", "starting_structure": "a calculated one from the Open Quantum Materials Database"}, "values": {"magnetic_order": "antiferromagnetic", "kind_of_order_is_decided_in_this_method": true, "net_moment_μB_per_formula_unit": 0.0, "site_moments_μB": {"Fe": [3.81, -3.81], "O1": [0.12, -0.12], "O2": [0.13, -0.13]}, "list_of_orders": [{"order": "the ground state's order (spins opposed in none of the Fe–Fe pairs at 5.25 Å and all at 5.43 Å)", "energy_meV_per_magnetic_atom": -9.0}, {"order": "spins opposed in 2/3 of the Fe–Fe pairs at 5.25 Å and 2/3 at 5.43 Å", "energy_meV_per_magnetic_atom": -7.0}, {"order": "spins opposed in 2/3 of the Fe–Fe pairs at 5.25 Å and half at 5.43 Å", "energy_meV_per_magnetic_atom": -5.5}, {"order": "spins opposed in none of the Fe–Fe pairs at 5.25 Å and half at 5.43 Å", "energy_meV_per_magnetic_atom": -4.5}, {"order": "parallel spins", "energy_meV_per_magnetic_atom": 0}]}, "ground_state": {"method": "r²SCAN+U", "program": "dft", "energy_above_hull_meV_per_atom": 0}, "notes_on_the_results": {"notes": ["By their coarse meshes of k-points, the list's energies can be several meV off.", "Spins are parallel out to 5.25 Å, and opposed in all of the Fe–Fe pairs at 5.43 Å and in all at 7.55 Å. The spins form alternating (001) layers, 4.5 Å apart.", "This is the lowest state found from seven collinear starts. The list's distances and energies, per Fe, are from rougher runs with fewer k-points, on the structure relaxed from parallel spins. With the full k-points, and relaxed only where that promised a gain, this state lies 9.0 meV per Fe below parallel spins. Relaxing this order promised next to no gain, so its structure is the one to which the parallel start relaxed. The list leaves out further states, from −4.0 up."]}}